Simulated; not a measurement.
{"series": "Sc on Si's site in different crystals, at a charge of −1, as a scatterer of heat", "what_changes": "the host, in order of its own conductivity", "about": "These values are gathered from the members' own records, and the series may have further members that aren't given here. A pair of members is compared in the methods that have both. The methods disagree on it if two put it in opposite orders, each by more than any stated margin, and it's otherwise too close to tell if one is within that margin. Signs are counted likewise. A percentage is null where the mean size is within the margin. Agreement between methods doesn't show that they're right.", "quantities": [{"quantity": "the thermal resistivity that 1e20 defects per cm³ add at 300 K, in m K/kW", "methods_and_checks": ["Each value is from VASP's force constants in that method, our T-matrix for one defect, and phono3py's Boltzmann equation, with our own sum over the three lowest branches. HSE06 and PBEsol take part of their force constants from r²SCAN, so the three aren't independent. Scattering by free carriers is left out, and for dopants that give them the measured added resistivity is typically four times r²SCAN's. For other impurities r²SCAN's is typically off by a factor of 1.6, either way. Both missed our pass mark of 1.5. Defects nearly always lower the conductivity, so the tally of signs says little here."], "members": [{"member": "Si", "note": "It's rough in PBEsol, for a reason that its own record gives.", "r²SCAN": 9.58, "HSE06": 9.36, "PBEsol": 12.8}, {"member": "β-Si3N4", "note": "Our conductivity of pure β-Si3N4 is 1.5 to 2 times the measured one.", "r²SCAN": 7.04, "HSE06": 6.96, "PBEsol": 8.16}, {"member": "4H-SiC", "note": "It's at 2a (0, 0, 0).", "r²SCAN": 2.55, "HSE06": 2.55, "PBEsol": 2.8}, {"member": "3C-SiC", "r²SCAN": 2.2, "HSE06": 2.2, "PBEsol": 2.41}], "agreement": {"all methods": {"on_each_member's_sign": {"agree": 4, "disagree": 0}, "on_each_pair's_order": {"agree": 6, "disagree": 0}}, "HSE06 against r²SCAN": {"on_each_member's_sign": {"agree": 4, "disagree": 0}, "on_each_pair's_order": {"agree": 6, "disagree": 0}, "mean_difference": -0.075, "mean_absolute_difference_as_percent_of_the_mean_size": 1.4, "mean_absolute_difference_in_changes_between_members_as_percent_of_their_mean_size": 2.8}, "PBEsol against r²SCAN": {"on_each_member's_sign": {"agree": 4, "disagree": 0}, "on_each_pair's_order": {"agree": 6, "disagree": 0}, "mean_difference": 1.2, "mean_absolute_difference_as_percent_of_the_mean_size": 22.5, "mean_absolute_difference_in_changes_between_members_as_percent_of_their_mean_size": 37.2}}}, {"quantity": "the fall in the conductivity, as a mean over directions, at 300 K with 1e20 defects per cm³, in per cent", "methods_and_checks": ["Each value is from VASP's force constants in that method, our T-matrix for one defect, and phono3py's Boltzmann equation, with our own sum over the three lowest branches. HSE06 and PBEsol take part of their force constants from r²SCAN, so the three aren't independent. Scattering by free carriers is left out, and for dopants that give them the measured added resistivity is typically four times r²SCAN's. For other impurities r²SCAN's is typically off by a factor of 1.6, either way. Both missed our pass mark of 1.5. Defects nearly always lower the conductivity, so the tally of signs says little here."], "members": [{"member": "Si", "note": "It's rough in PBEsol, for a reason that its own record gives.", "r²SCAN": 60.3, "HSE06": 61.0, "PBEsol": 62.0}, {"member": "β-Si3N4", "note": "Our conductivity of pure β-Si3N4 is 1.5 to 2 times the measured one.", "r²SCAN": 59.4, "HSE06": 59.1, "PBEsol": 57.3}, {"member": "4H-SiC", "note": "It's at 2a (0, 0, 0).", "r²SCAN": 51.3, "HSE06": 53.7, "PBEsol": 53.7}, {"member": "3C-SiC", "r²SCAN": 51.2, "HSE06": 53.3, "PBEsol": 52.8}], "agreement": {"margin": 1.0, "all methods": {"on_each_member's_sign": {"agree": 4, "disagree": 0}, "on_each_pair's_order": {"agree": 4, "disagree": 0, "too_close_to_tell": 2}}, "HSE06 against r²SCAN": {"on_each_member's_sign": {"agree": 4, "disagree": 0}, "on_each_pair's_order": {"agree": 4, "disagree": 0, "too_close_to_tell": 2}, "mean_difference": 1.23, "mean_absolute_difference_as_percent_of_the_mean_size": 2.5, "mean_absolute_difference_in_changes_between_members_as_percent_of_their_mean_size": 26.8}, "PBEsol against r²SCAN": {"on_each_member's_sign": {"agree": 4, "disagree": 0}, "on_each_pair's_order": {"agree": 4, "disagree": 0, "too_close_to_tell": 2}, "mean_difference": 0.9, "mean_absolute_difference_as_percent_of_the_mean_size": 3.5, "mean_absolute_difference_in_changes_between_members_as_percent_of_their_mean_size": 38.4}}}, {"quantity": "the guest's mean stiffness against being moved alone, as a change in per cent from that of the atom that it replaces", "methods_and_checks": ["Each value is from VASP's force constants in that method, our T-matrix for one defect, and phono3py's Boltzmann equation, with our own sum over the three lowest branches. HSE06 and PBEsol take part of their force constants from r²SCAN, so the three aren't independent. Scattering by free carriers is left out, and for dopants that give them the measured added resistivity is typically four times r²SCAN's. For other impurities r²SCAN's is typically off by a factor of 1.6, either way. Both missed our pass mark of 1.5."], "members": [{"member": "Si", "note": "It's rough in PBEsol, for a reason that its own record gives.", "r²SCAN": -28.0, "HSE06": -28.0, "PBEsol": -31.0}, {"member": "β-Si3N4", "note": "Our conductivity of pure β-Si3N4 is 1.5 to 2 times the measured one.", "r²SCAN": -30.0, "HSE06": -31.0, "PBEsol": -30.0}, {"member": "4H-SiC", "note": "It's at 2a (0, 0, 0).", "r²SCAN": -22.0, "HSE06": -23.0, "PBEsol": -23.0}, {"member": "3C-SiC", "r²SCAN": -20.0, "HSE06": -21.0, "PBEsol": -21.0}], "agreement": {"margin": 2.0, "all methods": {"on_each_member's_sign": {"agree": 4, "disagree": 0}, "on_each_pair's_order": {"agree": 4, "disagree": 0, "too_close_to_tell": 2}}, "HSE06 against r²SCAN": {"on_each_member's_sign": {"agree": 4, "disagree": 0}, "on_each_pair's_order": {"agree": 4, "disagree": 0, "too_close_to_tell": 2}, "mean_difference": -0.75, "mean_absolute_difference_as_percent_of_the_mean_size": 3.0, "mean_absolute_difference_in_changes_between_members_as_percent_of_their_mean_size": 8.3}, "PBEsol against r²SCAN": {"on_each_member's_sign": {"agree": 4, "disagree": 0}, "on_each_pair's_order": {"agree": 4, "disagree": 0, "too_close_to_tell": 2}, "mean_difference": -1.25, "mean_absolute_difference_as_percent_of_the_mean_size": 5.0, "mean_absolute_difference_in_changes_between_members_as_percent_of_their_mean_size": 25.0}}}]}